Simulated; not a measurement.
{"formula": "ScTi2Ni2", "space_group": "P4/mbm", "property": "magnetic moments under pressure", "method": {"name": "r²SCAN, from cells of slightly less and more volume with the shape and atoms relaxed, at 0 K", "program": "dft", "known_error": "In our tests of r²SCAN on three strongly magnetic metals, the net moment's fall with pressure was within 12% of the measured one in two of them, but three times too small in YFe₂, and in 29 crystals whose d ln m/d ln V was 1 or more, another meta-GGA found no magnetic order in half, and typically differed by a factor of two in the rest."}, "caution": "The crystal's structure or ground state is in some doubt; see the notes after the results.", "structure": {"cell": {"a": 7.13, "c": 2.996}, "sites": [["Sc", "2a", 0, 0, 0], ["Ti", "4h", 0.1615, 0.6615, 0.5], ["Ni", "4g", 0.3733, 0.8733, 0]], "relaxed_in": "r²SCAN", "starting_structure": "a calculated one from the Alexandria database"}, "values": {"log_moment_slope_with_log_volume": 3.01, "hydrostatic_bulk_modulus_GPa": 129}, "ground_state": {"method": "r²SCAN", "program": "dft", "energy_above_hull_meV_per_atom": 105, "magnetic_order": "ferromagnetic", "kind_of_order_is_decided_in_this_method": false}, "notes_on_the_results": {"notes": ["With 2% less and more volume (steps of 0.02 in ln V), and the shape and atoms relaxed, in the same magnetic order, the pressure changes by +2.69 and −2.47 GPa, which is a bulk modulus of 129 GPa. Each 1% of volume changes a by 0.29% and c by 0.43%.", "The integral of the spin density's size, which is 0.12 μB per atom, changes by −6.28% when squeezed and by +5.77% when stretched, so d ln m/d ln V is 3.01. The net moment changes by −0.034 and +0.032 μB per formula unit.", "The remaining notes are on the crystal's structure and ground state.", "The magnetic order is undecided, since the lowest states are too close to rank with confidence. DFT often gives a metal weak moments that the real one lacks, so this one's may not be real."]}, "run_times": {"this_property": ["r²SCAN relaxation in a fixed cell, 7 runs (10 atoms, 550 k-points, spin-polarised): from 20 s (4 steps) to 35 s (3 steps) on 16 vCPUs, summing to 3.1 min."]}}